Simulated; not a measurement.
{"formula": "La2SiO4Te", "space_group": "Pbcm", "property": "large polarons", "method": {"name": "r²SCAN, by Fröhlich's model and Feynman's solution of it, from the band masses, the Born charges and the vibrations at Γ", "program": "dft", "known_error": "In our tests on six simple semiconductors and halides, the electrons' coupling lay within 20% of the value that follows from measurements in five (listed by Devreese, arXiv:cond-mat/0004497) and was half of it in CuCl (whose measured phonon we took from memory), and holes, edges of d or f bands and compounds of Pb, Bi or Po weren't tested."}, "notes": ["Spin–orbit coupling is left out. Where an edge is made of the levels of Te, other than s levels, it can change that carrier's mass severalfold, and the other values change with the mass.", "Masses are in electron masses, at the polar phonons' energy from each band edge, and α is the Fröhlich coupling. The model leaves out short-range forces, which can trap a carrier whatever its α.", "Here k is in the reciprocal vectors of the cell that is given.", "The remaining notes are on the crystal's structure and ground state.", "The gap in r²SCAN is typically 20 to 30% too narrow, by our tests."], "structure": {"cell": {"a": 6.433, "b": 7.373, "c": 11.386}, "sites": [["La", "4c", 0.1114, 0.25, 0], ["La", "4d", 0.3895, 0.5423, 0.25], ["Si", "4c", 0.6131, 0.25, 0], ["O", "8e", 0.2351, 0.5814, 0.0358], ["O", "8e", 0.4547, 0.2273, 0.613], ["Te", "4d", 0.0986, 0.932, 0.25]], "relaxed_in": "r²SCAN", "starting_structure": "a guess, made by putting other elements into another crystal's structure, and relaxing or resizing it with learned potentials"}, "values": {"electron_frohlich_coupling": 5.77, "electron_polaron_binding_meV": null, "electron_polaron_mass_m_e": null, "hole_frohlich_coupling": 3.1, "hole_polaron_binding_meV": 122, "hole_polaron_mass_m_e": 2.5, "mean_longitudinal_polar_phonon_meV": 37}, "ground_state": {"method": "r²SCAN", "program": "dft", "energy_above_hull_meV_per_atom": 0, "magnetic_order": "none"}, "notes_on_the_results": {"notes": ["ε∞ is 5.53 and ε₀ is 21.4, and 1/ε∞ − 1/ε₀, as a mean over directions, is 0.134. The longitudinal polar modes that screen most lie between 14 and 111 meV. One mean stands for them only roughly.", "Electrons, at the zone-boundary point k = (0.5, 0, 0): the conductivity mass is 4.2, and α uses ⟨√m⟩² = 4.4. Summed over the polar modes, α is 5.77, and with a mean phonon of 36 meV the length √(ħ/2mω) is 4.9 Å. The polaron is bound by 234 meV, and its mass is 27. The polaron's binding and mass count as no value, since so strongly coupled a carrier may well trap itself and hop, which a large polaron's model doesn't describe.", "Holes, at Γ: the conductivity mass is 0.90, and α uses ⟨√m⟩² = 1.3. Summed over the polar modes, α is 3.10, and with a mean phonon of 38 meV the length √(ħ/2mω) is 8.7 Å. The polaron is bound by 122 meV, and its mass is 2.5. With the band's anisotropy, the coupling adds to the polaron's mass, to first order, as α = 4.81 would in a round band. By direction and band, the masses run from about 0.31 to 4.4 or more, so one mass stands for them only roughly. The band is no ellipsoid, and by a rough estimate its warping could change the polaron's mass by a tenth to a fifth.", "Each band within 0.12 eV of an edge is calculated out to 0.4 Å⁻¹ from it, and interpolated smoothly between the calculated directions. The conductivity mass is from the carriers' mean squared speed in those bands, by Boltzmann's weights. Their kT is set to two fifths of the phonons' energy, so that a parabolic band's current would be carried at that energy.", "For the coupling and the range of masses, a band is taken as a parabola in each direction, which understates α and the polaron's mass where it flattens further out. Where it doesn't reach the phonons' energy, the parabola is fitted where it comes nearest to that, and is rough. In the coupling, a split-off band counts by its Boltzmann factor at 300 K, or is left out if it's over 0.04 eV away and flat in some direction. A polaron's mass is the conductivity mass times the factor that Feynman's whole solution gives for the ellipsoid that best fits its band."]}, "run_times": {"this_property": ["r²SCAN DFPT Γ-point phonons, permittivity and Born charges with their ground state (32 atoms, 36 k-points, further k-points of its own for the field's response): 4.2 min on 16 vCPUs (Intel Xeon).", "r²SCAN single point with band energies, 2 runs (32 atoms, 18 k-points, bands at 56 k-points): 43 to 50 s each on 16 vCPUs (Intel Xeon).", "Together these used 93 vCPU-minutes."]}}